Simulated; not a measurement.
{"formula": "K2Na4Be2O5", "space_group": "P4_2/mnm", "property": "point defect", "of": {"defect": "Gd on Na's site", "site": ["Na", "4e", 0, 0, 0.2256]}, "method": {"name": "HSE06 supercell at one k-point, with the atoms held where r²SCAN left them after a search in PBEsol, and corrected for its size, with the 4f electrons of Gd held in the core, as many as Gd³⁺ has", "program": "VASP 6.6.1, with our DFT code for the band gap and the permittivities, and pydefect 0.10.1 for the correction", "known_error": "This sort of defect wasn't checked systematically, but donors' levels deeper than 0.1 eV were 0.3 eV from measured ones on average, and anion vacancies' 0.5 eV; any level at which the 4f shell of Gd gains or loses an electron is missing, and so is any charge that needs one."}, "notes": ["Charges from +2 to 0 were calculated, in a supercell of 104 atoms whose images lie 11.8 Å apart. There, at one mean-value k-point, away from Γ, VASP relaxed eleven defect structures with PBEsol, and then, with r²SCAN, the best at each charge that the defect held. A relaxation stops, often at its first step in the second functional, once it is predicted to gain under 4 meV more in the first or 8 meV in the second, and that gain is counted. One that runs out of steps may have up to 50 meV left. The size correction (after Kumagai and Oba) uses a static permittivity of 6.4 to 7.3 by axis. Of two sites it is on the one that is lowest at a charge of +2, by 0.41 eV in PBEsol. Its other charges were started only there, and on another site its levels may differ.", "The 4f electrons of Gd are held in the core, so any band edge, level or trapping that they would bring is left out.", "Only the nearest neighbours are listed, so longer bonds may be left out.", "The remaining notes are on the crystal's structure and ground state.", "The gap in r²SCAN is typically 20 to 30% too narrow, by our tests."], "caution": "Some of these results are doubtful; see the notes after them.", "structure": {"cell": {"a": 5.923, "c": 9.948}, "sites": [["K", "4f", 0.32, 0.32, 0], ["Na", "4d", 0, 0.5, 0.25], ["Na", "4e", 0, 0, 0.2256], ["Be", "4g", 0.1873, 0.8127, 0], ["O", "2a", 0, 0, 0], ["O", "8j", 0.2257, 0.2257, 0.3619]], "relaxed_in": "r²SCAN", "starting_structure": "a calculated one from the Materials Project"}, "values": {"host_band_gap_eV": 4.14, "stable_charges": [2, 1, 0], "further_charges_may_be_stable": true, "transition_levels": [{"charges": "+2/+1", "above_valence_band_eV": null, "below_conduction_band_eV": null}, {"charges": "+1/0", "above_valence_band_eV": null, "below_conduction_band_eV": null}]}, "ground_state": {"method": "r²SCAN", "program": "our DFT code", "energy_above_hull_meV_per_atom": 0, "magnetic_order": "none"}, "notes_on_the_results": {"notes": ["VASP then ran HSE06 on two of the defect's structures and on the perfect cell, with the atoms held. Those are the states that were stable in r²SCAN or might become so, and the hybrid hasn't tested any other charge. The valence-band top is the perfect cell's highest level, moved by r²SCAN's step from its k-point to the true top, and the gap of 4.1 eV is HSE06's by our DFT code.", "A carrier is widely spread in the hybrid. In so small a cell its exchange with itself and the size correction then make its level too deep, so that isn't settled.", "As the Fermi level rises through the gap, the defect's charge goes from +2 to +1, then 0. (+2/+1) isn't settled, and came out 3.55 eV above the valence-band top and 0.60 eV below the conduction-band bottom. (+1/0) isn't settled: at a charge of 0, a further electron may well be held like the one before it, but this method can't show by how much. It isn't known whether the defect can turn negative.", "Counting from the valence-band top, the study from r²SCAN's energies, in the same gap, has (+2/+1) not settled; (+1/0) not settled. Not all of that study's levels are settled.", "At a charge of +2, it has 5 O at 2.17 to 2.30 Å, where Na had 5 O at 2.24 to 2.46 Å. At a charge of +1, with one unpaired electron, it has 5 O at 2.19 to 2.29 Å, where Na had 5 O at 2.24 to 2.46 Å.", "At a charge of +1 a carrier has a wide orbital, which in so small a cell gains up to 0.09 eV too much by exchange with itself, so it may be bound that much less.", "HSE06 often makes so wide a gap too narrow, by a few tenths of an eV or, in the widest, by over 2 eV, so levels may lie further from one edge or both than is given, and one just inside the true gap may be missed."]}, "run_times": {"this_property": ["Our DFT code, r²SCAN single point (26 atoms, 36 k-points): 16 s on 4 vCPUs (Intel Xeon).", "Our DFT code, HSE06 single point with band energies (26 atoms, 18 k-points, bands at 1 k-point): 33 s on 16 vCPUs (AMD EPYC).", "Our DFT code, r²SCAN single point with band energies (26 atoms, 75 k-points, bands at 4 k-points): 12 s on 4 vCPUs (Intel Xeon).", "Our DFT code, r²SCAN DFPT Γ-point phonons, permittivity and Born charges with their ground state (26 atoms, 36 k-points, further k-points of its own for the field's response): 37 s on 16 vCPUs (AMD EPYC).", "pydefect, finite-size charge corrections, 9 runs: 2 to 3 s each on 4 vCPUs (AMD EPYC), summing to 23 s.", "Its runs, timed or not, include those on the perfect crystal, and the semilocal search for the defect's structures."]}}